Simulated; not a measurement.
{"formula": "PtSe", "space_group": "R-3m", "property": "band gap", "method": {"name": "HSE06, without phonons or spin–orbit coupling", "program": "dft", "known_error": "In our tests HSE06 closed several narrow gaps, of up to 0.3 eV, and an optical one of 0.75 eV. A zero can also be false where the real crystal has a lower symmetry."}, "notes": ["The calculation keeps the crystal's symmetry, so it could miss a gap that needs orbitals or charges to order, or atoms to pair."], "caution": "The crystal's structure or ground state is in some doubt; see the notes after the results.", "structure": {"cell": {"a": 3.743, "c": 19.433}, "sites": [["Pt", "6c", 0, 0, 0.1256], ["Se", "6c", 0, 0, 0.4007]], "relaxed_in": "r²SCAN+rVV10", "starting_structure": "a calculated one from the Alexandria database"}, "values": {"band_gap_eV": 0.0, "band_gap_with_spin_orbit_eV": null}, "ground_state": {"method": "r²SCAN+rVV10", "program": "dft", "energy_above_hull_meV_per_atom": 65, "band_gap_eV": 0.0, "band_gap_with_spin_orbit_eV": 0.0, "magnetic_order": "none"}, "notes_on_the_results": {"notes": ["HSE06 with spin–orbit coupling wasn't run, since so plain a metal would have no gap with it either.", "The remaining notes are on the crystal's structure and ground state.", "Another structure of this formula, one built by analogy with a form of PdSe, in space group P4_2/m, lies 40 meV per atom below the crystal."]}, "run_times": {"this_property": ["HSE06 single point with band energies (4 atoms, 196 k-points, bands at 8 k-points): 15 s on 16 vCPUs (AMD EPYC).", "HSE06 single point (4 atoms, 196 k-points): 10 s on 16 vCPUs (AMD EPYC).", "Together these used 6.7 vCPU-minutes."]}}